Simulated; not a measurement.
{"formula": "Mg2SnGeN4", "space_group": "Pmn2_1", "property": "band gap", "method": {"name": "HSE06, without phonons or spin–orbit coupling, but for the values that name the coupling", "program": "dft", "known_error": "In our tests on 150 semiconductors to which it gave 1 to 4 eV, HSE06 missed the measured gap by 0.3 eV on average, and was up to about 1 eV too narrow in ionic ones."}, "notes": ["The change that spin–orbit coupling makes to the gap is from HSE06 made self-consistent with it."], "values": {"band_gap_eV": 2.73, "gap_type": "direct", "valence_top_at": "Γ", "conduction_bottom_at": "Γ", "least_direct_gap_eV": 2.73, "band_gap_with_spin_orbit_eV": 2.73, "least_direct_gap_with_spin_orbit_eV": 2.73}, "structure": {"cell": {"a": 6.532, "b": 5.856, "c": 5.329}, "sites": [["Mg", "4b", 0.249, 0.1658, 0], ["Sn", "2a", 0, 0.3461, 0.4961], ["Ge", "2a", 0, 0.6665, 0.9935], ["N", "2a", 0, 0.364, 0.1067], ["N", "2a", 0, 0.6693, 0.6445], ["N", "4b", 0.2337, 0.824, 0.1064]], "relaxed_in": "r²SCAN", "starting_structure": "a calculated one from the Alexandria database"}, "ground_state": {"method": "r²SCAN", "program": "dft", "energy_above_hull_meV_per_atom": 19, "band_gap_eV": 1.94, "band_gap_with_spin_orbit_eV": 1.95, "magnetic_order": "none"}, "run_times": {"this_property": ["HSE06 single point with band energies (16 atoms, 54 k-points, bands at 2 k-points): 40 s on 16 vCPUs (AMD EPYC).", "HSE06 single point (16 atoms, 24 k-points): 58 s on 16 vCPUs (Intel Xeon).", "HSE06+SOC single point (16 atoms, 24 k-points): 3.0 min on 16 vCPUs (Intel Xeon).", "Together these used 74 vCPU-minutes."]}}